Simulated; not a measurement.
{"formula": "ScHf2TiN4", "space_group": "P2/m", "property": "orbital make-up of the electronic states", "method": {"name": "r²SCAN, with Löwdin's projections of the states", "program": "our DFT code", "known_error": "In our tests on 61 crystals, our DFT code and VASP agreed within 0.05 eV on a centre and 1 point on a share nine times in ten, but another choice of orbitals often changes a share by 10 to 60% of itself, and typically moves a centre by 0.1 eV, or by 0.3 for an early metal's d and 0.7 for a metal's p."}, "notes": ["Our DFT code projects the states on free atoms' orbitals, made orthogonal by Löwdin's method, and our own script averages over energy, so counts and shares are approximate.", "A shell's centre is the mean energy of the middle 80% of its filled states, over all its element's atoms, and its marks are the means around their 10% and 90% points. Its count includes its share of the bonds, so a formally empty shell has one too.", "What a shell has below the lowest energy that is counted, as in the 2s bands of N, O and F, is left out, so its count can be short.", "Energies are from the Fermi level, and states are counted down to −12 eV. A shell may have gaps between its marks, so its centre is a mean and needn't be a level. Weight in a distant band can pull a mark far out, and the centre too.", "Densities of states are of both spins, and are converged to about 5%, except beside narrow peaks and in dips. Those at the Fermi level are averaged over about 0.1 eV, so beside a steep edge they take in its tail.", "The rest of the states lies in shells that aren't named, such as most elements' outer s, or in no orbital, as between the atoms. Most metals' empty p shells aren't projected on, so their neighbours' counts and shares take in part of that weight.", "The d shell of Sc is wide enough to take in part of the neighbours' states, so its weight in the filled states and at the Fermi level can be too high.", "These states are calculated without spin–orbit coupling, which would split Hf 5d."], "caution": "The crystal's structure or ground state is in some doubt; see the notes after the results.", "values": {"filled_shells": {"Sc 3d": {"electrons_per_atom": 1.6, "centre_eV": -4.33, "lower_mark_eV": -6.8, "upper_mark_eV": -0.6}, "Hf 5d": {"electrons_per_atom": 2.3, "centre_eV": -4.97, "lower_mark_eV": -7.2, "upper_mark_eV": -0.9}, "Ti 3d": {"electrons_per_atom": 2.5, "centre_eV": -3.3, "lower_mark_eV": -6.3, "upper_mark_eV": -0.2}, "N 2p": {"electrons_per_atom": 4.2, "centre_eV": -5.32, "lower_mark_eV": -7.0, "upper_mark_eV": -3.7}}, "states_at_the_fermi_level_per_eV_per_atom": 0.3, "mean_states_per_eV_per_atom_in_ranges_from_the_fermi_level": {"−1.5 to 0 eV": 0.2, "−0.3 to 0 eV": 0.29, "0 to 0.3 eV": 0.31, "0 to 1.5 eV": 0.4}, "shares_at_the_fermi_level_percent": {"Ti 3d": 47, "Hf 5d": 25, "N 2p": 14, "Sc 3d": 12, "the rest": 2}, "states_at_the_fermi_level_per_eV_per_atom_of_its_element": {"Sc 3d": 0.29, "Hf 5d": 0.3, "Ti 3d": 1.13, "N 2p": 0.082}}, "structure": {"cell": {"a": 5.435, "b": 3.156, "c": 5.468, "beta": 109.52}, "sites": [["Sc", "1a", 0, 0, 0], ["Hf", "1e", 0.5, 0.5, 0], ["Hf", "1g", 0.5, 0, 0.5], ["Ti", "1f", 0, 0.5, 0.5], ["N", "2m", 0.248, 0, 0.7469], ["N", "2n", 0.2511, 0.5, 0.2529]], "relaxed_in": "r²SCAN", "starting_structure": "a calculated one from the Alexandria database"}, "ground_state": {"method": "r²SCAN", "program": "our DFT code", "energy_above_hull_meV_per_atom": 33, "magnetic_order": "antiferromagnetic", "kind_of_order_is_decided_in_this_method": false}, "notes_on_the_results": {"notes": ["Within 1.5 eV of the Fermi level the density of states, per eV and atom and averaged over about 0.1 eV, is highest (0.52) at the upper end of that range. Within 1.5 eV of the Fermi level it is lowest (0.11) at the lower end of that range.", "The remaining notes are on the crystal's structure and ground state.", "The magnetic order is undecided, since the lowest states are too close to rank with confidence. Only some starts reach its moments, and DFT often gives such a metal moments that the real one lacks, so this one's may not be real."]}, "run_times": {"this_property": ["Our DFT code, r²SCAN single point with density of states, 3 runs (16 atoms, 1,859-point k-mesh for the density of states, spin-polarised): from 94 s (294 k-points) to 3.2 min (1,089 k-points) on 16 vCPUs (AMD EPYC), summing to 6.4 min."]}}